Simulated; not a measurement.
{"property": "formation energy and charge levels of a defect in a 2D semiconductor or insulator", "host": "monolayer ZrSe₂ (1T)", "formula": "ZrSe2", "defect": "Cu on a site of Se", "symbol": "Cu_Se", "series": ["Atoms on a site of Se, in monolayer ZrSe₂, with what is put in changing", "Monolayers with Cu on the site of an anion, with the host changing"], "method": "Plane-wave PAW DFT in our DFT code, on a free-standing monolayer that repeats only in its plane, with no symmetry and no vibrations. r²SCAN+rVV10 made 63 rough relaxations in a cell of 36 sites at one k-point, from different sites, remade bonds, random moves and net spins, and from the lowest neutral shapes among 120 relaxations in a learned potential. The search had no starts from the learned potential PET-MAD. In 3,051 other cases its starts gave a neutral form over 0.1 eV (4% of a typical gap) below the other first starts' in 1.0%, and such a form of another defect in 2.4%. That test covered only neutral states. r²SCAN+rVV10 relaxed the lowest few at each charge in the main cell of 108 sites at Γ, and HSE06, which has no dispersion here, relaxed the lowest few of those, and each charge's shape at the next. r²SCAN+rVV10 also tried HSE06's lowest. rev-vdW-DF2 relaxed only r²SCAN+rVV10's lowest, or failing that HSE06's. Each of these three functionals has its own lattice, which is held. Forces were brought under 0.025 eV/Å. The charges from −2 to +2 were tried. The screened hybrid is a single point on HSE06's structure. It is r²SCAN with a share of exact exchange that follows the sheet's calculated screening, from 7% at short range to 100% at long range. Spin–orbit coupling is only in the values that name it, which are single points with any moment along the normal. Each listed charge's lowest state in the main cell was tested by our DFT code's search for lower electronic states. A charged cell is corrected to a lone defect by our own form of the dielectric-slab correction (after Komsa and others, Phys. Rev. X 4, 031044), with r²SCAN+rVV10's static polarisabilities and the far atoms' potentials.", "lab_check_and_known_error": "This kind missed its lab check for levels, sites and ionisation energies, and passed it for the type of doping. The levels were measured by tunnelling in Mo and W dichalcogenides on substrates, while these sheets are free, and are themselves uncertain by 0.1 to 0.35 eV. With spin–orbit shifts added, HSE06's one-electron levels missed 21 measured depths by 0.30 eV on average (14% of the gap, against a mark of 10%), mostly by being shallower, and ordered 87% of clearly different pairs rightly. Its charge transition levels missed 12 by 0.29 eV (15%), the screened hybrid's by 0.27 (14%), and both ordered only 55% rightly. HSE06 had the measured type of doping in 24 of 26 cases, and the site, shape or spin in 10 of 14, some of them measured on thicker crystals, and two hosts' ionisation energies missed by 3% on average. Before doubtful measurements were set aside those were 25 of 29, 10 of 15 and, for three hosts, 6%. No formation energy was checked against a measurement. In r²SCAN+rVV10, and mostly in Mo and W dichalcogenides, a cell about twice as large moved formation energies and levels by 0.02 eV on average (under 1% of the mean energy or gap), though a shallow carrier's can move by 0.2. In that functional VASP repeated 49 formation energies to 0.02 eV on average (0.7% of their mean size), and 99 levels to under 0.01 eV (0.3% of the gap). In 59 cases from across this kind, a search with three times the starts found an HSE06 state that was over 0.1 eV lower (4% of a typical gap) at 10 of 195 charges, by up to 0.85 eV, though at none in a Mo or W dichalcogenide.", "definitions": "A defect counts as named while its guests stay near their sites and no other atom leaves its own by most of a bond. Other defects of the same atoms, such as swaps, weren't searched in full. Charge transition levels are thermodynamic, between the lowest shapes and spins found at each charge, and include the weakly screened energy of charging a sheet in vacuum. Of the band gaps, only the screened hybrid's and G₀W₀'s have that energy too, so a level just beyond another method's edge (a negative depth) can be inside a free sheet's gap. The screened hybrid's depths can be a few tenths of an eV too large, as its gap is mostly wider than G₀W₀'s and lacks spin–orbit coupling. A substrate or a dielectric would narrow the gap, and make donors and acceptors shallower. A carrier spreads over the cell if its mean weight on the outer half of the atoms is over 60% of that on all. A charge that is only such a carrier isn't counted, and a method that doesn't hold a charge has no value for its levels. A defect that is positive at mid-gap acts as a donor, and one that is negative as an acceptor, while a neutral one may still be a deep trap. There two charges are given where a level lies within 0.1 eV, and a neutral defect's spread carrier counts as given up. The screening length is 2π times the in-plane polarisability. One-electron levels are Kohn–Sham eigenvalues above that method's valence band, aligned by the far atoms with no charge correction. They're among the ten bands on either side of the last filled one, less those that spread over the cell. Without spin or spin–orbit coupling each holds two electrons. HSE06's solid reservoirs have r²SCAN+rVV10's cells, which are scaled to its own minimum unless they hold layers, chains or molecules. In a limit that is rich in one of the host's elements, the monolayer sets the other's, and no further compound is considered. A method in which the monolayer is unstable against its elements has no such limits. Heights count from the bent sheet, and nearest atoms are in Å from the defect's middle, with z along the normal. Moments are Hirshfeld's. A small v is a vacancy.", "notes": ["At the charge +2, r²SCAN+rVV10 didn't hold a further hole at the defect, though a run held it with the same atoms as another defect.", "At the charge -1, r²SCAN+rVV10 didn't hold a further electron at the defect.", "At the charge -2, r²SCAN+rVV10 didn't hold a further electron at the defect."], "host_values": {"lattice_constants_Å": {"HSE06": [3.792], "r²SCAN+rVV10": [3.793], "rev-vdW-DF2": [3.777]}, "bonds_in_HSE06_Å": {"Zr–Se": [2.69]}, "band_gap_eV": {"HSE06": 1.21, "screened hybrid": 1.82, "r²SCAN+rVV10": 0.84, "rev-vdW-DF2": 0.46, "r²SCAN+rVV10 with spin–orbit coupling": 0.69, "G₀W₀ from r²SCAN, on HSE06's structure": 1.74}, "valence_band_from_the_vacuum_eV": {"HSE06": -6.18, "screened hybrid": -6.5, "r²SCAN+rVV10": -5.99, "rev-vdW-DF2": -5.76, "r²SCAN+rVV10 with spin–orbit coupling": -5.83}, "static_screening_length_in_r²SCAN+rVV10_Å": 169.1, "carriers_trapped_by_the_perfect_sheet": {"about": "In the same cells and methods, the sheet with no defect was searched for a pair of holes or of electrons that traps itself, from joined atoms and broken bonds, and in HSE06 for a single carrier, from a few distortions. A positive depth means that they are lower trapped than in the band, and a negative one that the state is metastable. No barrier to trapping was calculated, and none of this was checked against a measurement.", "states": [{"carriers": "two holes", "structure_in_HSE06": "Of the host's atoms, these have drawn together: Se–Se from 3.79 to 2.39 Å. Of the host's atoms, these have drawn apart: Se–Zr from 2.69 to 3.69 Å (×2). The sheet bends by 0.3 Å across the cell.", "transition": "(+2/0)", "above_the_valence_band_eV": {"HSE06": -0.48, "screened hybrid": -0.25, "r²SCAN+rVV10": -0.73}}]}, "formation_energy_eV_per_formula_unit": {"HSE06": -4.71, "r²SCAN+rVV10": -4.49, "rev-vdW-DF2": -3.9}}, "formation_energy_when_neutral_eV": {"caution": "Some of these results are doubtful; see the notes after them.", "from fcc Cu and solid Se (P3_121)": {"HSE06": 3.47, "r²SCAN+rVV10": 3.73, "rev-vdW-DF2": 2.93}, "on the two limits": "They are lower bounds, since a guest's own compounds with the host's elements may form first, which can raise them by several eV.", "Zr-rich, with Cu from fcc Cu": {"HSE06": 1.12, "r²SCAN+rVV10": 1.49, "rev-vdW-DF2": 0.98}, "Se-rich, with Cu from fcc Cu": {"HSE06": 3.47, "r²SCAN+rVV10": 3.73, "rev-vdW-DF2": 2.93}, "notes_on_the_results": {"caution": ["A carrier spreads over the cell, so this value depends on the cell's size. In r²SCAN+rVV10 it moves by +0.23 eV from Γ to the zone's boundary."]}}, "charge_with_the_Fermi_level_at_mid_gap": {"HSE06": "+1", "screened hybrid": "+1", "r²SCAN+rVV10": "+1", "rev-vdW-DF2": "+1"}, "charges_stable_within_the_gap": {"HSE06": [1, 0], "screened hybrid": [1, 0]}, "charge_transition_levels": [{"transition": "(+1/0)", "caution": "Some of these results are doubtful; see the notes after them.", "from_the_vacuum_eV": {"HSE06": -5.15, "screened hybrid": -5.17, "r²SCAN+rVV10": -5.29, "rev-vdW-DF2": -5.44, "r²SCAN+rVV10 with spin–orbit coupling": -5.28}, "above_the_valence_band_eV": {"HSE06": 1.03, "screened hybrid": 1.32, "r²SCAN+rVV10": 0.7, "rev-vdW-DF2": 0.33, "r²SCAN+rVV10 with spin–orbit coupling": 0.55}, "below_the_conduction_band_eV": {"HSE06": 0.17, "screened hybrid": 0.5, "r²SCAN+rVV10": 0.14, "rev-vdW-DF2": 0.13, "r²SCAN+rVV10 with spin–orbit coupling": 0.14}, "notes_on_the_results": {"caution": ["A carrier spreads over the cell, so this is a shallow, band-like level whose depth is mostly set by the cell's size, above all in the screened hybrid. In r²SCAN+rVV10 it moves by +0.05 eV from Γ to the zone's boundary."]}}], "agreement_of_the_methods": "HSE06, r²SCAN+rVV10 and rev-vdW-DF2 agree on the sign of the formation energy from the elements, and span 0.80 eV, or 21% of the largest. HSE06, screened hybrid, r²SCAN+rVV10 and rev-vdW-DF2 agree on its charge at mid-gap. From the vacuum, the 4 functionals' (+1/0) levels span 0.29 eV, or 24% of HSE06's gap.", "states": [{"charge": 1, "method": "HSE06", "net_spin_μB": 0, "structure": "One Cu lies on a site of Se, with 3 Zr at 2.87 Å. The sheet bends by 0.3 Å across the cell.", "Bader_charges_e": ["Cu -0.36"], "one_electron_levels_in_the_gap_eV": {"HSE06": [], "r²SCAN+rVV10 with spin–orbit coupling": []}, "charge_correction_eV": 0.42, "nearest_atoms": ["Cu 0.00 0.00 1.27", "Zr 0.00 -2.28 -0.45", "Zr 1.98 1.16 -0.44", "Zr -1.99 1.16 -0.44", "Se 1.80 -3.15 1.33", "Se -1.81 -3.15 1.33", "Se 3.64 0.02 1.33", "Se -3.64 0.02 1.33", "Se -1.83 3.16 1.33", "Se 1.83 3.16 1.33", "Se 1.92 -1.10 -1.87", "Se -1.93 -1.10 -1.87", "Se 0.00 2.24 -1.86"]}, {"charge": 0, "method": "HSE06", "net_spin_μB": 1, "structure": "One Cu lies 0.05 Å inwards from a site of Se, with 3 Zr at 2.86 Å. The sheet bends by 0.3 Å across the cell.", "Bader_charges_e": ["Cu -0.37"], "electrons_spread_over_the_cell": 1, "one_electron_levels_in_the_gap_eV": {"HSE06": [], "r²SCAN+rVV10 with spin–orbit coupling": []}, "nearest_atoms": ["Cu 0.00 0.00 1.27", "Zr 0.00 -2.29 -0.43", "Zr -1.99 1.16 -0.42", "Zr 1.99 1.16 -0.42", "Se -1.81 -3.16 1.34", "Se 1.81 -3.16 1.34", "Se -3.64 0.02 1.34", "Se 3.65 0.03 1.35", "Se -1.83 3.16 1.34", "Se 1.84 3.16 1.34", "Se -1.92 -1.10 -1.84", "Se 1.93 -1.10 -1.84", "Se 0.00 2.23 -1.84"]}], "lowest_neutral_shapes_of_the_search": [{"method": "r²SCAN+rVV10, roughly, in the small cell", "above_the_lowest_eV": 0.0, "net_spin_μB": 1, "structure": "One Cu lies 0.12 Å inwards and 0.10 Å sideways from a site of Se, with 3 Zr at 2.79 Å."}, {"method": "r²SCAN+rVV10, roughly, in the small cell", "above_the_lowest_eV": 0.1, "net_spin_μB": 1, "structure": "One Cu lies 1.48 Å from the sheet's middle plane, in a hollow, with 2 Se at 2.47 Å and 3 Zr at 2.65, 2.67 and 3.12 Å. A site of Se is empty, and around it Zr–Zr is 3.94, 4.02 and 4.06 Å, against 3.79 Å in the perfect sheet."}], "run_times": ["r²SCAN+rVV10 single point in our DFT code (36 atoms): 15 s on 4 vCPUs (AMD EPYC).", "r²SCAN+rVV10 rough relaxations of the search, up to eight in turn, in our DFT code, 13 runs (36 atoms): 173 to 2,067 s each on 4 vCPUs (AMD EPYC 9755).", "relaxations with a learned potential, and not DFT (36 atoms): 4 s on one shared H100.", "r²SCAN+rVV10 single point in our DFT code, 4 runs (108 atoms): 42 to 263 s each on 16 vCPUs (AMD EPYC, AMD EPYC 9755).", "r²SCAN+rVV10 relaxation in our DFT code, 7 runs (108 atoms): 221 to 701 s each on 16 vCPUs (AMD EPYC 9755).", "HSE06 single point in our DFT code (108 atoms): 16 s on one H200.", "HSE06 relaxation in our DFT code, 4 runs (108 atoms): 15 to 36 s each on one H100.", "HSE06 search for a lower electronic state in our DFT code, 2 runs (108 atoms): 53 to 58 s each on one H100.", "r²SCAN+rVV10 search for a lower electronic state in our DFT code, 2 runs (108 atoms): 562 to 981 s each on 16 vCPUs (AMD EPYC 9755).", "screened hybrid single point in our DFT code (108 atoms): 32 s on one H200.", "screened hybrid single point with a search for a lower electronic state in our DFT code, 2 runs (108 atoms): 54 to 231 s each on one H100.", "rev-vdW-DF2 single point in our DFT code (108 atoms): 57 s on 16 vCPUs (AMD EPYC).", "rev-vdW-DF2 relaxation with a search for a lower electronic state in our DFT code, 2 runs (108 atoms): 164 to 639 s each on 16 vCPUs (AMD EPYC 9755).", "r²SCAN+rVV10 spin–orbit single point in our DFT code (108 atoms): 15 s on one H200.", "r²SCAN+rVV10 spin–orbit single point with a search for a lower electronic state in our DFT code, 2 runs (108 atoms): 27 to 65 s each on one H100."]}